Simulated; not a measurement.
{"material": "amorphous Ga₀.₉Dy₀.₁O₁.₅ on SiGe₃", "family": "amorphous insulators on silicon, germanium and other cubic channels", "design": {"channel": "SiGe3", "host": "Ga", "guest": "Dy", "share": 0.1, "nitrogen": 0}, "what": "one periodic stack of amorphous Ga₀.₉Dy₀.₁O₁.₅ and SiGe₃(001), with two interfaces", "formula": "Dy6Ga52Ge64O103Si24", "method": "A stack is periodic, with two abrupt interfaces on SiGe₃(001), and has no native oxide, interlayer, hydrogen or fixed charge. The insulator has just enough extra anions to take the electrons of the faces' cut bonds. The channel is an unstrained, ordered cell of eight atoms, and not a random alloy. The insulator was melted and quenched between the faces by the learned potential PET-MAD, with every mass set to 25 u, under restraints that keep the channel whole, its back bonds free of anions, the anions apart and the film unpolarised. Then r²SCAN relaxed it for up to about eight steps at one k-point, with the channel's inner planes held, and lined up the two sides by the potentials at their atoms. The insulator's edges are medians over 6 cells of the glass alone, which PET-MAD quenched and r²SCAN relaxed. They are from PBE0 with 1/ε∞ of exact exchange, in one snapshot of PET-MAD's zero-point and 300 K vibrations. The channel's edges are HSE06's at r²SCAN's lattice, with the valence edge raised as spin–orbit coupling raises r²SCAN's. The code is our DFT code, but for the channel's lattice and spin–orbit shift and the glass's ε∞, which are VASP's.", "check_against_measurements": {"summary": "This method failed its check, against internal photoemission from one group on 12 channels and photoemission from seven groups on silicon. Between channels, a change in the insulator's conduction edge over the channel's valence edge was 0.68 eV off (root mean square), where 0.5 was allowed and predicting no change gives 0.70. A change of insulator was 0.69 eV off for electrons, against 0.64, and 0.87 for holes, against 0.92. Without silica, both were about twice as far off as predicting no change. Against internal photoemission, the conduction edges of insulators other than silica lay 0.5 eV too low on silicon, on average, and 0.5 eV too high on germanium. Barriers for holes were 0.7 eV too high on average, and Al₂O₃'s and HfO₂'s on silicon 0.9 to 2.3 eV too high. Nine of the alloy channels weren't compared, SiGe among them. The channel's gap, which the barrier for electrons subtracts, is unchecked, as are the density, the permittivity and the bonds.", "properties": {}}, "known_limit": "Where our DFT code holds a lanthanide's 4f shell in the core, it uses pslibrary's PAW files with an added f projector. That projector was set by agreement with VASP, so a repeat in VASP isn't wholly independent.", "caveats": ["The potential feels no long-range field, and it sets where the ions near the interface end up, and so the interface's dipole. Melting eight pairs again in r²SCAN moved their mean barriers by up to 0.7 eV, and the standard errors leave that out.", "A stack has a gap if r²SCAN gives it over 0.3 eV at its one k-point. The others are averaged in, and the mean is unsound if they are the majority.", "The learned potential treated Dy as Y. DFT has Dy with its 4f shell in the core, so the edges leave out any 4f levels.", "By our own rule, a cell is partly crystallised if its cations' strongest Bragg peak is over half a perfect crystal's. Glassy ones have 0.15 to 0.4 of it, and some lie between.", "The hybrid's gaps of these glasses can miss those of real films by about 2 eV either way. Silica's is 9.9 eV against a measured 8.9 (Afanas'ev and Stesmans, 2000)."], "this_stack": {"electron_barrier_ev": 0.624, "hole_barrier_ev": 3.446, "r2scan_gap_at_one_k_point_ev": 1.281}, "mean_of_all_stacks": {"electron_barrier_ev": 0.419, "hole_barrier_ev": 3.65, "percent_with_a_gap": 100.0}, "partly_crystallised": false, "strongest_bragg_peak_of_the_cations": 0.238, "mean_atom_of_the_channel_faces": {"bonds_to_insulator_anions": 2.062, "bonds_to_insulator_cations": 0.062, "bonds_along_the_face": 0.0, "share_with_under_four_bonds": 0.0}, "largest_force_left_ev_angstrom": 0.04, "quench_ps": 14.4, "structure_from_learned_potential": {"lattice_angstrom": [[11.229, 0.0, 0.0], [0.0, 11.229, 0.0], [0.0, 0.0, 32.587]], "sites_fractional": [["Ge", 0.9919, 0.9941, 0.4285], ["Ge", 0.2856, 0.2652, 0.4367], ["Ge", 0.0443, 0.5166, 0.434], ["Ge", 0.2334, 0.7465, 0.4258], ["Ge", 0.5414, 0.0101, 0.4286], ["Ge", 0.7418, 0.233, 0.4329], ["Ge", 0.4897, 0.489, 0.4329], ["Ge", 0.784, 0.7766, 0.421], ["Ge", 0.3832, 0.1202, 0.3909], ["Ge", 0.3754, 0.6231, 0.388], ["Ge", 0.8733, 0.1252, 0.3861], ["Ge", 0.8888, 0.6136, 0.388], ["Si", 0.1435, 0.3742, 0.3899], ["Si", 0.1254, 0.8828, 0.384], ["Si", 0.631, 0.3778, 0.3906], ["Si", 0.6401, 0.8827, 0.381], ["Si", 0.2541, 0.0037, 0.3456], ["Si", 0.2531, 0.4995, 0.345], ["Si", 0.7558, 0.0067, 0.3413], ["Si", 0.7518, 0.4981, 0.3467], ["Ge", 0.0064, 0.2556, 0.3473], ["Ge", 0.0025, 0.7513, 0.3442], ["Ge", 0.5042, 0.253, 0.3469], ["Ge", 0.5027, 0.7518, 0.3457], ["Ge", 0.1264, 0.1236, 0.3015], ["Ge", 0.3736, 0.3764, 0.3015], ["Ge", 0.1264, 0.6236, 0.3015], ["Ge", 0.3736, 0.8764, 0.3015], ["Ge", 0.6264, 0.1236, 0.3015], ["Ge", 0.8736, 0.3764, 0.3015], ["Ge", 0.6264, 0.6236, 0.3015], ["Ge", 0.8736, 0.8764, 0.3015], ["Ge", 0.0014, 0.9986, 0.2575], ["Ge", 0.2486, 0.2514, 0.2575], ["Ge", 0.0014, 0.4986, 0.2575], ["Ge", 0.2486, 0.7514, 0.2575], ["Ge", 0.5014, 0.9986, 0.2575], ["Ge", 0.7486, 0.2514, 0.2575], ["Ge", 0.5014, 0.4986, 0.2575], ["Ge", 0.7486, 0.7514, 0.2575], ["Ge", 0.3736, 0.1236, 0.2144], ["Ge", 0.3736, 0.6236, 0.2144], ["Ge", 0.8736, 0.1236, 0.2144], ["Ge", 0.8736, 0.6236, 0.2144], ["Si", 0.1264, 0.3764, 0.2144], ["Si", 0.1264, 0.8764, 0.2144], ["Si", 0.6264, 0.3764, 0.2144], ["Si", 0.6264, 0.8764, 0.2144], ["Si", 0.2486, 0.9986, 0.1723], ["Si", 0.2486, 0.4986, 0.1723], ["Si", 0.7486, 0.9986, 0.1723], ["Si", 0.7486, 0.4986, 0.1723], ["Ge", 0.0014, 0.2514, 0.1723], ["Ge", 0.0014, 0.7514, 0.1723], ["Ge", 0.5014, 0.2514, 0.1723], ["Ge", 0.5014, 0.7514, 0.1723], ["Ge", 0.1264, 0.1236, 0.1292], ["Ge", 0.3736, 0.3764, 0.1292], ["Ge", 0.1264, 0.6236, 0.1292], ["Ge", 0.3736, 0.8764, 0.1292], ["Ge", 0.6264, 0.1236, 0.1292], ["Ge", 0.8736, 0.3764, 0.1292], ["Ge", 0.6264, 0.6236, 0.1292], ["Ge", 0.8736, 0.8764, 0.1292], ["Ge", 0.9979, 0.0002, 0.0826], ["Ge", 0.2463, 0.258, 0.085], ["Ge", 0.9984, 0.5016, 0.0833], ["Ge", 0.252, 0.7529, 0.0852], ["Ge", 0.5009, 0.9966, 0.0867], ["Ge", 0.7511, 0.2536, 0.0822], ["Ge", 0.5007, 0.4989, 0.0837], ["Ge", 0.7551, 0.7483, 0.0832], ["Ge", 0.3704, 0.1207, 0.0471], ["Ge", 0.3699, 0.623, 0.0411], ["Ge", 0.8675, 0.1219, 0.0361], ["Ge", 0.8634, 0.6097, 0.0365], ["Si", 0.131, 0.3866, 0.0396], ["Si", 0.1371, 0.882, 0.0419], ["Si", 0.6284, 0.3825, 0.0384], ["Si", 0.6268, 0.8802, 0.0435], ["Si", 0.2329, 0.0324, 0.0009], ["Si", 0.2331, 0.5285, 0.9946], ["Si", 0.7116, 0.0167, 0.996], ["Si", 0.6787, 0.5125, 0.9815], ["Ge", 0.0201, 0.2412, 0.9989], ["Ge", 0.0293, 0.7323, 0.0045], ["Ge", 0.5099, 0.2259, 0.005], ["Ge", 0.5043, 0.7506, 0.0012], ["O", 0.51, 0.1656, 0.7479], ["Ga", 0.4602, 0.5086, 0.6299], ["O", 0.034, 0.8806, 0.5442], ["O", 0.5959, 0.9968, 0.5946], ["O", 0.6423, 0.1192, 0.4529], ["O", 0.4378, 0.0397, 0.8964], ["Ga", 0.4097, 0.5795, 0.8059], ["O", 0.3984, 0.0086, 0.5316], ["Ga", 0.8234, 0.7105, 0.6719], ["O", 0.5198, 0.775, 0.5313], ["O", 0.7506, 0.6507, 0.5414], ["Ga", 0.3451, 0.1633, 0.9212], ["Ga", 0.553, 0.82, 0.7817], ["Ga", 0.5463, 0.0492, 0.8538], ["O", 0.9506, 0.2636, 0.857], ["Dy", 0.7893, 0.7385, 0.9401], ["Ga", 0.4088, 0.0734, 0.7774], ["Dy", 0.611, 0.0361, 0.5279], ["Ga", 0.9599, 0.8389, 0.7474], ["Ga", 0.2283, 0.8794, 0.7428], ["O", 0.7991, 0.1227, 0.7198], ["O", 0.0697, 0.4882, 0.6091], ["Ga", 0.0412, 0.4926, 0.5415], ["O", 0.1882, 0.8638, 0.8965], ["O", 0.1282, 0.6455, 0.4489], ["O", 0.2974, 0.7642, 0.5457], ["O", 0.7563, 0.7468, 0.6228], ["Ga", 0.3587, 0.8971, 0.9198], ["O", 0.6596, 0.4377, 0.546], ["Ga", 0.0302, 0.8801, 0.91], ["Ga", 0.1553, 0.6434, 0.7881], ["O", 0.492, 0.5247, 0.8844], ["Ga", 0.6618, 0.507, 0.9], ["Ga", 0.7788, 0.9949, 0.8076], ["O", 0.1594, 0.3797, 0.5418], ["O", 0.3884, 0.3033, 0.8895], ["O", 0.7546, 0.6112, 0.7099], ["Dy", 0.8847, 0.7718, 0.5134], ["O", 0.135, 0.6289, 0.982], ["O", 0.7816, 0.5321, 0.9453], ["O", 0.104, 0.0579, 0.8158], ["O", 0.5058, 0.2199, 0.5302], ["O", 0.8941, 0.8079, 0.8854], ["O", 0.7512, 0.1822, 0.9051], ["O", 0.6309, 0.6543, 0.9842], ["O", 0.7265, 0.4173, 0.8575], ["Ga", 0.1098, 0.6174, 0.644], ["O", 0.2242, 0.5575, 0.6796], ["Ga", 0.5731, 0.0842, 0.6431], ["O", 0.0765, 0.945, 0.7321], ["O", 0.5469, 0.6093, 0.5957], ["Ga", 0.926, 0.9898, 0.5613], ["O", 0.7903, 0.9327, 0.5336], ["O", 0.0764, 0.7131, 0.8351], ["O", 0.5449, 0.3677, 0.6206], ["O", 0.8518, 0.8489, 0.7044], ["Ga", 0.11, 0.0826, 0.7613], ["O", 0.722, 0.212, 0.5602], ["O", 0.6987, 0.9736, 0.8588], ["O", 0.0156, 0.4453, 0.4804], ["O", 0.2935, 0.3268, 0.7255], ["O", 0.9288, 0.2522, 0.6412], ["O", 0.2978, 0.2154, 0.5789], ["Ga", 0.3884, 0.8628, 0.506], ["O", 0.035, 0.6527, 0.5397], ["O", 0.4841, 0.9554, 0.8078], ["O", 0.0196, 0.2128, 0.7469], ["O", 0.7776, 0.465, 0.6267], ["Dy", 0.6913, 0.2721, 0.7549], ["O", 0.6129, 0.1166, 0.984], ["Ga", 0.783, 0.3424, 0.5283], ["Ga", 0.1893, 0.396, 0.6875], ["O", 0.3021, 0.4858, 0.9545], ["Ga", 0.6205, 0.6667, 0.5055], ["Ga", 0.0196, 0.193, 0.9043], ["O", 0.1871, 0.1663, 0.896], ["O", 0.5721, 0.3466, 0.7027], ["O", 0.5322, 0.6873, 0.8179], ["O", 0.8193, 0.2809, 0.4774], ["O", 0.9607, 0.033, 0.9064], ["O", 0.2736, 0.6098, 0.8354], ["Ga", 0.2858, 0.1464, 0.6306], ["Ga", 0.235, 0.7683, 0.8504], ["O", 0.534, 0.5587, 0.4776], ["O", 0.3589, 0.1604, 0.8224], ["O", 0.4577, 0.8046, 0.9532], ["O", 0.1074, 0.4875, 0.7707], ["Ga", 0.4501, 0.2947, 0.8384], ["O", 0.9002, 0.8851, 0.7987], ["O", 0.7313, 0.7274, 0.4686], ["O", 0.3014, 0.0152, 0.9567], ["Ga", 0.7153, 0.9033, 0.6189], ["O", 0.9563, 0.1475, 0.5596], ["Ga", 0.7921, 0.0288, 0.9055], ["Ga", 0.427, 0.419, 0.9282], ["Ga", 0.7746, 0.2489, 0.8556], ["O", 0.5159, 0.7244, 0.7376], ["O", 0.6952, 0.1944, 0.6407], ["O", 0.2182, 0.0054, 0.6372], ["Ga", 0.6822, 0.3513, 0.6597], ["O", 0.2936, 0.8432, 0.4615], ["Ga", 0.2736, 0.8569, 0.6429], ["Ga", 0.5772, 0.31, 0.569], ["O", 0.2221, 0.2976, 0.644], ["O", 0.1277, 0.1242, 0.989], ["O", 0.1524, 0.7564, 0.6188], ["O", 0.6682, 0.6767, 0.892], ["O", 0.4803, 0.5621, 0.6839], ["Dy", 0.0392, 0.2446, 0.5083], ["O", 0.2515, 0.7981, 0.7899], ["O", 0.9007, 0.8667, 0.4466], ["O", 0.9202, 0.3858, 0.552], ["Ga", 0.9161, 0.2364, 0.7001], ["O", 0.4146, 0.7998, 0.6265], ["Ga", 0.7564, 0.5016, 0.8093], ["Ga", 0.8323, 0.1692, 0.6042], ["Ga", 0.3506, 0.1632, 0.5288], ["Ga", 0.4355, 0.727, 0.5785], ["O", 0.7973, 0.1573, 0.8057], ["Ga", 0.7419, 0.9716, 0.7142], ["O", 0.5855, 0.4405, 0.9491], ["O", 0.2459, 0.2085, 0.4862], ["O", 0.9761, 0.8037, 0.9583], ["O", 0.8411, 0.6354, 0.8031], ["O", 0.5885, 0.2071, 0.8365], ["O", 0.8633, 0.3865, 0.7845], ["O", 0.3915, 0.7988, 0.8749], ["O", 0.2826, 0.7968, 0.6982], ["Ga", 0.4381, 0.2561, 0.7073], ["Ga", 0.2027, 0.1624, 0.8399], ["O", 0.5298, 0.9263, 0.4732], ["Ga", 0.9934, 0.2934, 0.8016], ["O", 0.3253, 0.506, 0.6001], ["O", 0.4015, 0.4103, 0.803], ["O", 0.4314, 0.1514, 0.6611], ["O", 0.4161, 0.2616, 0.9621], ["O", 0.0286, 0.0873, 0.4683], ["Ga", 0.6027, 0.5828, 0.7266], ["Ga", 0.2495, 0.4028, 0.7766], ["O", 0.9908, 0.285, 0.9485], ["Ga", 0.3552, 0.6482, 0.7077], ["O", 0.0373, 0.6982, 0.7483], ["O", 0.3186, 0.5763, 0.7573], ["O", 0.6813, 0.9258, 0.7661], ["O", 0.3912, 0.3757, 0.4508], ["Ga", 0.9413, 0.4222, 0.6378], ["Ga", 0.511, 0.6903, 0.8763], ["Dy", 0.9349, 0.5274, 0.7352], ["O", 0.959, 0.616, 0.6681], ["O", 0.1598, 0.2975, 0.81], ["O", 0.6426, 0.9547, 0.6704], ["O", 0.8008, 0.3578, 0.7039], ["Ga", 0.9191, 0.7484, 0.8334], ["O", 0.748, 0.9431, 0.953], ["O", 0.2764, 0.0408, 0.7466], ["Ga", 0.2322, 0.3754, 0.5917], ["Ga", 0.704, 0.5645, 0.5864], ["Ga", 0.1406, 0.7654, 0.5612], ["O", 0.6353, 0.4783, 0.7713], ["O", 0.0252, 0.3961, 0.6911], ["O", 0.8499, 0.0013, 0.6132]]}, "structure_after_r2scan": {"lattice_angstrom": [[11.229, 0.0, 0.0], [0.0, 11.229, 0.0], [0.0, 0.0, 32.587]], "sites_fractional": [["Ge", 0.9879, 0.9814, 0.4289], ["Ge", 0.2815, 0.2647, 0.4359], ["Ge", 0.0358, 0.5139, 0.4322], ["Ge", 0.2275, 0.7373, 0.4264], ["Ge", 0.536, 0.0086, 0.4285], ["Ge", 0.7378, 0.226, 0.4338], ["Ge", 0.4836, 0.4859, 0.4334], ["Ge", 0.7772, 0.7721, 0.421], ["Ge", 0.3788, 0.1182, 0.3913], ["Ge", 0.3732, 0.6198, 0.3883], ["Ge", 0.8721, 0.1187, 0.3873], ["Ge", 0.8825, 0.6128, 0.3876], ["Si", 0.1391, 0.3723, 0.3899], ["Si", 0.1245, 0.8758, 0.3848], ["Si", 0.6292, 0.3755, 0.3925], ["Si", 0.6365, 0.882, 0.3817], ["Si", 0.251, 0.0001, 0.3456], ["Si", 0.251, 0.498, 0.3446], ["Si", 0.7533, 0.0042, 0.3413], ["Si", 0.7486, 0.4951, 0.3463], ["Ge", 0.0037, 0.2524, 0.347], ["Ge", 0.0001, 0.7494, 0.3439], ["Ge", 0.5028, 0.2513, 0.3473], ["Ge", 0.5006, 0.7498, 0.3454], ["Ge", 0.1264, 0.1236, 0.3015], ["Ge", 0.3736, 0.3764, 0.3015], ["Ge", 0.1264, 0.6236, 0.3015], ["Ge", 0.3736, 0.8764, 0.3015], ["Ge", 0.6264, 0.1236, 0.3015], ["Ge", 0.8736, 0.3764, 0.3015], ["Ge", 0.6264, 0.6236, 0.3015], ["Ge", 0.8736, 0.8764, 0.3015], ["Ge", 0.0014, 0.9986, 0.2575], ["Ge", 0.2486, 0.2514, 0.2575], ["Ge", 0.0014, 0.4986, 0.2575], ["Ge", 0.2486, 0.7514, 0.2575], ["Ge", 0.5014, 0.9986, 0.2575], ["Ge", 0.7486, 0.2514, 0.2575], ["Ge", 0.5014, 0.4986, 0.2575], ["Ge", 0.7486, 0.7514, 0.2575], ["Ge", 0.3736, 0.1236, 0.2144], ["Ge", 0.3736, 0.6236, 0.2144], ["Ge", 0.8736, 0.1236, 0.2144], ["Ge", 0.8736, 0.6236, 0.2144], ["Si", 0.1264, 0.3764, 0.2144], ["Si", 0.1264, 0.8764, 0.2144], ["Si", 0.6264, 0.3764, 0.2144], ["Si", 0.6264, 0.8764, 0.2144], ["Si", 0.2486, 0.9986, 0.1723], ["Si", 0.2486, 0.4986, 0.1723], ["Si", 0.7486, 0.9986, 0.1723], ["Si", 0.7486, 0.4986, 0.1723], ["Ge", 0.0014, 0.2514, 0.1723], ["Ge", 0.0014, 0.7514, 0.1723], ["Ge", 0.5014, 0.2514, 0.1723], ["Ge", 0.5014, 0.7514, 0.1723], ["Ge", 0.1264, 0.1236, 0.1292], ["Ge", 0.3736, 0.3764, 0.1292], ["Ge", 0.1264, 0.6236, 0.1292], ["Ge", 0.3736, 0.8764, 0.1292], ["Ge", 0.6264, 0.1236, 0.1292], ["Ge", 0.8736, 0.3764, 0.1292], ["Ge", 0.6264, 0.6236, 0.1292], ["Ge", 0.8736, 0.8764, 0.1292], ["Ge", 0.9955, 0.0005, 0.0832], ["Ge", 0.2447, 0.2571, 0.0855], ["Ge", 0.9972, 0.5015, 0.0837], ["Ge", 0.2501, 0.7528, 0.086], ["Ge", 0.5001, 0.9966, 0.0875], ["Ge", 0.7497, 0.2518, 0.0823], ["Ge", 0.4997, 0.4983, 0.0843], ["Ge", 0.7536, 0.7477, 0.0837], ["Ge", 0.3645, 0.1153, 0.0479], ["Ge", 0.3643, 0.6189, 0.0425], ["Ge", 0.8619, 0.117, 0.0358], ["Ge", 0.8569, 0.6054, 0.037], ["Si", 0.1248, 0.3817, 0.04], ["Si", 0.129, 0.8766, 0.0428], ["Si", 0.6212, 0.3766, 0.0387], ["Si", 0.6207, 0.8751, 0.044], ["Si", 0.2241, 0.0261, 0.0033], ["Si", 0.2259, 0.5238, 0.9971], ["Si", 0.7031, 0.0114, 0.9969], ["Si", 0.6669, 0.5051, 0.9821], ["Ge", 0.0126, 0.2378, 0.9992], ["Ge", 0.0202, 0.7271, 0.0063], ["Ge", 0.5012, 0.2206, 0.0054], ["Ge", 0.4962, 0.7458, 0.0026], ["O", 0.4943, 0.1588, 0.749], ["Ga", 0.44, 0.501, 0.6298], ["O", 0.0182, 0.8732, 0.5471], ["O", 0.5807, 0.9898, 0.5945], ["O", 0.6345, 0.117, 0.4548], ["O", 0.4203, 0.029, 0.898], ["Ga", 0.3883, 0.5685, 0.808], ["O", 0.3823, 0.0033, 0.5325], ["Ga", 0.8042, 0.7046, 0.6724], ["O", 0.5087, 0.779, 0.5328], ["O", 0.7326, 0.6503, 0.5417], ["Ga", 0.3276, 0.1543, 0.9225], ["Ga", 0.5336, 0.8076, 0.7815], ["Ga", 0.5248, 0.0405, 0.8545], ["O", 0.94, 0.2585, 0.8539], ["Dy", 0.7762, 0.7303, 0.9416], ["Ga", 0.3928, 0.0638, 0.7777], ["Dy", 0.5942, 0.0292, 0.5275], ["Ga", 0.941, 0.8239, 0.7493], ["Ga", 0.2095, 0.8689, 0.746], ["O", 0.7872, 0.1191, 0.7181], ["O", 0.0578, 0.4756, 0.6118], ["Ga", 0.0315, 0.4882, 0.5342], ["O", 0.1739, 0.8522, 0.8988], ["O", 0.1229, 0.6363, 0.4503], ["O", 0.2844, 0.762, 0.5478], ["O", 0.7384, 0.7414, 0.6232], ["Ga", 0.3444, 0.8872, 0.9215], ["O", 0.6448, 0.4302, 0.5445], ["Ga", 0.0159, 0.8715, 0.9114], ["Ga", 0.1298, 0.6275, 0.7925], ["O", 0.4776, 0.5142, 0.8846], ["Ga", 0.6487, 0.4982, 0.9005], ["Ga", 0.7545, 0.9834, 0.8078], ["O", 0.1363, 0.3671, 0.5421], ["O", 0.365, 0.2964, 0.8908], ["O", 0.7323, 0.6037, 0.7093], ["Dy", 0.8711, 0.7672, 0.5139], ["O", 0.1284, 0.625, 0.9853], ["O", 0.7687, 0.5247, 0.9457], ["O", 0.0993, 0.0329, 0.8181], ["O", 0.4899, 0.211, 0.5318], ["O", 0.8753, 0.8041, 0.8874], ["O", 0.7593, 0.1745, 0.9046], ["O", 0.6205, 0.647, 0.9857], ["O", 0.7118, 0.4081, 0.8577], ["Ga", 0.0882, 0.6058, 0.646], ["O", 0.2021, 0.5444, 0.6818], ["Ga", 0.5558, 0.076, 0.6431], ["O", 0.0573, 0.9319, 0.736], ["O", 0.5254, 0.6033, 0.5954], ["Ga", 0.9121, 0.9883, 0.5597], ["O", 0.7764, 0.9292, 0.533], ["O", 0.0547, 0.7023, 0.8388], ["O", 0.53, 0.3636, 0.6203], ["O", 0.8354, 0.8404, 0.7058], ["Ga", 0.0877, 0.0721, 0.7647], ["O", 0.7075, 0.2073, 0.5607], ["O", 0.6784, 0.9645, 0.86], ["O", 0.0011, 0.4387, 0.479], ["O", 0.2797, 0.3174, 0.7253], ["O", 0.9077, 0.252, 0.6384], ["O", 0.2751, 0.2038, 0.5784], ["Ga", 0.3742, 0.8592, 0.5064], ["O", 0.0227, 0.6463, 0.54], ["O", 0.4683, 0.944, 0.8079], ["O", 0.9993, 0.202, 0.7507], ["O", 0.7561, 0.4628, 0.6247], ["Dy", 0.6793, 0.2643, 0.7545], ["O", 0.6058, 0.1121, 0.985], ["Ga", 0.7703, 0.3341, 0.5289], ["Ga", 0.1709, 0.381, 0.6873], ["O", 0.2948, 0.483, 0.9567], ["Ga", 0.6055, 0.6706, 0.5045], ["Ga", 0.0, 0.186, 0.9028], ["O", 0.1703, 0.1555, 0.8969], ["O", 0.5562, 0.3386, 0.7025], ["O", 0.5111, 0.6768, 0.8187], ["O", 0.818, 0.2705, 0.4797], ["O", 0.9488, 0.0236, 0.9075], ["O", 0.2529, 0.5978, 0.8381], ["Ga", 0.2685, 0.1343, 0.6302], ["Ga", 0.2174, 0.7582, 0.8523], ["O", 0.5134, 0.5646, 0.4784], ["O", 0.3503, 0.1445, 0.825], ["O", 0.4456, 0.7963, 0.9546], ["O", 0.0799, 0.4647, 0.7787], ["Ga", 0.4332, 0.2857, 0.8405], ["O", 0.8796, 0.8765, 0.8], ["O", 0.7214, 0.7218, 0.4684], ["O", 0.2882, 0.0063, 0.9586], ["Ga", 0.7005, 0.8975, 0.6187], ["O", 0.9407, 0.1471, 0.5581], ["Ga", 0.78, 0.0165, 0.9049], ["Ga", 0.4129, 0.41, 0.9289], ["Ga", 0.7621, 0.2404, 0.8542], ["O", 0.4903, 0.7082, 0.7391], ["O", 0.6759, 0.1882, 0.6404], ["O", 0.203, 0.9939, 0.64], ["Ga", 0.6666, 0.3457, 0.6596], ["O", 0.2762, 0.8357, 0.4638], ["Ga", 0.2548, 0.8441, 0.6458], ["Ga", 0.5615, 0.3052, 0.5689], ["O", 0.1996, 0.2817, 0.6441], ["O", 0.1235, 0.1228, 0.9926], ["O", 0.137, 0.7434, 0.6203], ["O", 0.6525, 0.6685, 0.8935], ["O", 0.4563, 0.5507, 0.6844], ["Dy", 0.0271, 0.2304, 0.5047], ["O", 0.2302, 0.783, 0.7923], ["O", 0.8951, 0.8563, 0.4478], ["O", 0.8982, 0.4, 0.556], ["Ga", 0.9074, 0.2403, 0.7], ["O", 0.398, 0.7921, 0.6293], ["Ga", 0.7377, 0.4936, 0.8092], ["Ga", 0.8112, 0.1584, 0.605], ["Ga", 0.3341, 0.1574, 0.5284], ["Ga", 0.4231, 0.7296, 0.5798], ["O", 0.7683, 0.1455, 0.8052], ["Ga", 0.7299, 0.9673, 0.7143], ["O", 0.5716, 0.4345, 0.9499], ["O", 0.2338, 0.206, 0.4851], ["O", 0.9639, 0.7926, 0.9594], ["O", 0.811, 0.6337, 0.8073], ["O", 0.5718, 0.1997, 0.8427], ["O", 0.8439, 0.3808, 0.7843], ["O", 0.3755, 0.7873, 0.8767], ["O", 0.2599, 0.7835, 0.7009], ["Ga", 0.4234, 0.247, 0.7075], ["Ga", 0.191, 0.1443, 0.8413], ["O", 0.5157, 0.9246, 0.4731], ["Ga", 0.9925, 0.3114, 0.8006], ["O", 0.3046, 0.4905, 0.6013], ["O", 0.3861, 0.4003, 0.8046], ["O", 0.4145, 0.1435, 0.6609], ["O", 0.4057, 0.2524, 0.9624], ["O", 0.0209, 0.0662, 0.4716], ["Ga", 0.5814, 0.5698, 0.7261], ["Ga", 0.2363, 0.3901, 0.7766], ["O", 0.9846, 0.2773, 0.9483], ["Ga", 0.3307, 0.6336, 0.7098], ["O", 0.0149, 0.6805, 0.7524], ["O", 0.2908, 0.5607, 0.7598], ["O", 0.662, 0.9143, 0.7651], ["O", 0.3879, 0.371, 0.4523], ["Ga", 0.9121, 0.4045, 0.6155], ["Ga", 0.4963, 0.6804, 0.8772], ["Dy", 0.9129, 0.5146, 0.7317], ["O", 0.9432, 0.6182, 0.6713], ["O", 0.1565, 0.2764, 0.8091], ["O", 0.6301, 0.9499, 0.6705], ["O", 0.7831, 0.353, 0.7036], ["Ga", 0.8978, 0.742, 0.8355], ["O", 0.7369, 0.9369, 0.9541], ["O", 0.259, 0.029, 0.7485], ["Ga", 0.2082, 0.364, 0.5925], ["Ga", 0.6813, 0.5596, 0.5845], ["Ga", 0.127, 0.759, 0.5628], ["O", 0.6183, 0.4682, 0.7707], ["O", 0.0131, 0.3776, 0.6976], ["O", 0.8357, 0.9949, 0.6123]]}, "definitions": "The barrier for holes is the channel's valence edge less the insulator's, and that for electrons is the insulator's conduction edge less the channel's. By our own rule, the glass's valence edge passes over one filled level for every 20 anions, which in oxides usually puts it 0.2 to 0.7 eV under the highest, and with nitrogen can put it further. Its conduction edge passes over up to as many empty levels that are spread over fewer than ten atoms.", "run_times": ["r²SCAN and HSE06 on the channel's crystal in our DFT code (8 atoms): 227 s on 16 vCPUs (AMD EPYC).", "melt, quench and vibrations of the glass with PET-MAD, 6 runs (120 atoms): 1,575 to 2,671 s each on 4 vCPUs (AMD EPYC, Intel Xeon).", "r²SCAN relaxation of the glass in our DFT code, 6 runs (120 atoms): 193 to 624 s each on 16 vCPUs (AMD EPYC, Intel Xeon).", "levels of the glass in our DFT code, once with HSE06 and twice with dielectric-dependent PBE0, 6 runs (120 atoms): 369 to 720 s each on 16 vCPUs (AMD EPYC).", "melt and quench of the insulator on the channel with PET-MAD, 10 runs (249 atoms): 960 to 1,653 s each on 16 vCPUs (AMD EPYC, Intel Xeon).", "r²SCAN relaxation of the stack in our DFT code, 10 runs (249 atoms): 240 to 558 s each on 16 vCPUs (AMD EPYC, Intel Xeon)."]}